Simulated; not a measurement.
{"formula": "CdGa2Se4", "space_group": "I-4", "property": "quasiparticle band gap", "method": {"name": "G₀W₀ from r²SCAN, without phonons or spin–orbit coupling, but for the values that name the coupling", "program": "dft", "known_error": "In our tests on 44 semiconductors without heavy atoms, none an oxide, G₀W₀ from r²SCAN missed the measured band gap by 0.15 eV on average, and was more often too wide."}, "notes": ["For the gap with spin–orbit coupling, each band edge is moved as the coupling moves it in r²SCAN.", "The DFT code gives the quasiparticle levels, and our own scripts extrapolate them in plane waves and k-points and interpolate them onto a denser mesh of k-points."], "caution": "The crystal's structure or ground state is in some doubt; see the notes after the results.", "values": {"band_gap_eV": 2.8, "gap_type": "direct", "valence_top_at": "Γ", "conduction_bottom_at": "Γ", "least_direct_gap_eV": 2.8, "numerical_error_eV": 0.07, "quasiparticle_weight_at_valence_top": 0.77, "quasiparticle_weight_at_conduction_bottom": 0.8, "gap_between_the_same_states_in_r²SCAN_eV": 2.0, "gap_between_the_same_states_with_bare_exchange_eV": 8.0, "band_gap_with_spin_orbit_eV": 2.67, "least_direct_gap_with_spin_orbit_eV": 2.67}, "measured": ["The measured band gap is 2.43 eV, at an unstated temperature, taken here to be of the form with space group I-4 (quoted by Kim et al., Scientific Data, 2020).", "A measured gap includes the effects of vibrations and of spin–orbit coupling, which usually narrow it, and an optical one is lower again by the exciton's binding. Where the gap is indirect, a value that isn't said to be direct or indirect may be the lowest direct gap.", "Measured: band gap 2.43 eV (defect chalcopyrite, 298 K).", "Measured: smallest direct gap 2.32 eV (thiogallate, 300 K, allowed transition, optical).", "Measured: smallest direct gap 2.43 eV (optical absorption)."], "structure": {"cell": {"a": 5.764, "c": 10.745}, "sites": [["Cd", "2a", 0, 0, 0], ["Ga", "2b", 0, 0, 0.5], ["Ga", "2c", 0, 0.5, 0.25], ["Se", "8g", 0.2399, 0.2251, 0.3611]], "relaxed_in": "r²SCAN+rVV10", "starting_structure": "a measured one from the Crystallography Open Database"}, "ground_state": {"method": "r²SCAN+rVV10", "program": "dft", "energy_above_hull_meV_per_atom": 0, "band_gap_eV": 1.96, "magnetic_order": "none"}, "notes_on_the_results": {"notes": ["G₀W₀ starts from r²SCAN without rVV10, whose gap on this structure is 2.00 eV.", "On 32 k-points, with the screening and the empty bands cut off at 100 eV, G₀W₀'s gap is an unconverged 2.71 eV. Extrapolating the mesh, from 16 and 32 points, changes that by +0.06 eV. Extrapolating the basis, by runs with harder PAW files and cutoffs of up to 260 eV on a coarser mesh, and by a remainder that is fitted to higher cutoffs in small cells, changes it by +0.02 eV. The numerical error is about ±0.07 eV, mostly from the k-mesh.", "The remaining notes are on the crystal's structure and ground state.", "Only estimates put some other structures of this formula higher, so one may still be lower. They rest partly on a stored DFT result in the DFT code's r²SCAN+D4, shifted by a fit to the scale of the DFT code's r²SCAN+rVV10, and partly on a structure that a learned potential relaxed, and DFT didn't."]}, "run_times": {"this_property": ["G₀W₀@r²SCAN quasiparticle energies with their ground state, 6 runs (7 atoms): from 7 s (4 k-points, 460 bands, 100 eV screening cutoff) to 59 s (4 k-points, 1,763 bands, 260 eV screening cutoff) on 4 vCPUs, summing to 2.7 min.", "r²SCAN+rVV10 single point with band energies (7 atoms, 4×4×4 k-mesh, bands at 6 k-points): 9 s on 4 vCPUs (Intel Xeon).", "r²SCAN single point, 2 runs (7 atoms): 7 s (4×4×4 k-mesh) and 13 s (245 k-points) on 4 vCPUs (AMD EPYC).", "r²SCAN single point with band energies, 2 runs (7 atoms, 4×4×4 k-mesh): 8 s (bands at 3 k-points) and 12 s (bands at 62 k-points) on 4 vCPUs (AMD EPYC).", "r²SCAN+SOC single point with band energies (7 atoms, 4×4×4 k-mesh, with a search for the band edges over many further k-points): 12 s on 16 vCPUs (AMD EPYC).", "Together these used 17 vCPU-minutes."]}}